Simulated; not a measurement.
{"formula": "TbTmCu2O2Se2", "space_group": "P4mm", "property": "effective masses", "method": {"name": "r²SCAN without spin–orbit coupling or phonons, as the bare bands' conductivity masses, averaged over each edge's carriers at 300 K", "program": "Our DFT code and BoltzTraP2 26.3.1", "known_error": "We have no test with 4f electrons in the core, and in our tests against HSE06 with spin–orbit coupling, r²SCAN's mean masses were 8% off for the electrons of 12 semiconductors and 13% off for the holes of nine, which were mostly too light."}, "notes": ["A carrier's mass is the harmonic mean over directions.", "The distance to the next band is the least at one k-point, among the states within 0.1 eV of the edge.", "Real 4f levels, which are left out, can lie within the gap, and then take the place of a band edge.", "The remaining notes are on the crystal's structure and ground state.", "Tb and Tm are calculated as trivalent, with their 4f electrons held in the core, so those moments and levels are left out. Their PAW files are pslibrary's, regenerated with an added f projector that was set by agreement with VASP.", "Tb's filled 4f level can really lie above the anions' bands, and narrow the gap greatly. Tm's empty 4f level may really lie below the conduction band, and narrow the gap.", "r²SCAN puts Cu's and Ag's filled d levels too high, so such a compound's gap is typically 0.6 to 1.1 eV too narrow, and can close."], "structure": {"cell": {"a": 3.844, "c": 8.727}, "sites": [["Tb", "1a", 0, 0, 0], ["Tm", "1b", 0.5, 0.5, 0.2543], ["Cu", "2c", 0.5, 0, 0.6281], ["O", "2c", 0.5, 0, 0.1332], ["Se", "1a", 0, 0, 0.4459], ["Se", "1b", 0.5, 0.5, 0.8127]], "relaxed_in": "r²SCAN", "starting_structure": "a calculated one from the Open Quantum Materials Database"}, "values": {"electron_mass_mₑ": 0.27, "electron_masses_by_direction_mₑ": {"in the ab plane": 0.23, "along c": 0.39}, "electron_density_of_states_mass_mₑ": 0.26, "effective_density_of_conduction_states_at_300_K_per_cm3": 3.4e+18, "conduction_bottom_at": "Γ", "distance_to_the_next_conduction_band_eV": 0.62, "hole_mass_mₑ": 0.82, "hole_masses_by_direction_mₑ": {"in the ab plane": 0.6, "along c": 2.9}, "hole_density_of_states_mass_mₑ": 2.5, "effective_density_of_valence_states_at_300_K_per_cm3": 1e+20, "valence_top_at": "Γ", "distance_to_the_next_valence_band_eV": 0.0}, "ground_state": {"method": "r²SCAN", "program": "our DFT code", "energy_above_hull_meV_per_atom": 16, "magnetic_order_without_4f_moments": "none"}, "notes_on_the_results": {"notes": ["Two bands meet at the valence top, to within 5 meV."]}, "run_times": {"this_property": ["Our DFT code, r²SCAN single point with band energies, 3 runs (8 atoms, 72 k-points): from 15 s (bands at 1 k-point) to 37 s (bands at 118 k-points) on 4 vCPUs (Intel Xeon), summing to 76 s.", "Our DFT code, r²SCAN single point with band energies, 4 runs (8 atoms, 72 k-points): from 15 s (bands at 252 k-points) to 23 s (bands at 249 k-points) on 16 vCPUs (Intel Xeon), summing to 73 s.", "BoltzTraP2, band interpolation and Boltzmann transport (8 atoms, 3 bands, 641 irreducible k-points): 27 s on 4 vCPUs (Intel Xeon).", "Together these used 26 vCPU-minutes."]}}